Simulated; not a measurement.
{"formula": "TbTaO4", "space_group": "C2/c", "property": "point defect", "of": {"defect": "N on O's site", "site": ["O", "8f", 0.2421, 0.4686, 0.21]}, "method": {"name": "r²SCAN supercell at one k-point, searched from several starting structures in PBEsol, relaxed in VASP, given its energies by single points in our DFT code, corrected for its size, and set against HSE06's band edges", "program": "VASP 6.6.1 for the supercells' structures, with our DFT code for their energies, our DFT code for the band edges and the permittivity, and pydefect 0.10.1 for the correction", "known_error": "Twenty-four acceptors' levels were 0.26 eV from measured ones on average, and mostly too deep; formation energies were 0.5 eV off for Schottky and Frenkel pairs, nearly all in halides, and a like calculation of neutral oxygen vacancies was 0.8 eV off. All those tests but the oxygen vacancies' had VASP's energies for the supercells, and not our DFT code's. The cells weren't relaxed again in our DFT code, which would usually change the energies only slightly. A capture's relaxation and emission peak are more sensitive to that."}, "notes": ["The competing phases have Tb only as trivalent, so a real phase with another valence could raise the defect's least cost.", "A real Tb ion may take a hole itself, and turn tetravalent, so a state or level that has holes on other atoms may not be real.", "Only the nearest neighbours are listed, so longer bonds may be left out. In such a compound of Ta, HSE06's gap may be too wide as well as too narrow, and the levels' depths err with it. The edges' error also passes into the formation energies of charged states, and of those with a shallow or localised carrier.", "The remaining notes are on the crystal's structure and ground state.", "Tb is calculated as trivalent, with its 4f electrons held in the core, so their moment and levels are left out. Its PAW file is pslibrary's, regenerated with an added f projector that was set by agreement with VASP.", "Tb's filled 4f level can really lie above the anions' bands, and narrow the gap greatly.", "The gap in r²SCAN is usually too narrow, unless a real 4f level lies inside it.", "The ground state's values with spin–orbit coupling are our DFT code's without it, plus the changes that VASP finds in r²SCAN, since our DFT code can't add it with our PAW files that hold 4f electrons in the core."], "caution": "Some of these results are doubtful; see the notes after them.", "structure": {"cell": {"a": 7.01, "b": 10.995, "c": 5.07, "beta": 130.61}, "sites": [["Tb", "4e", 0, 0.1313, 0.25], ["Ta", "4e", 0, 0.6017, 0.25], ["O", "8f", 0.1564, 0.2905, 0.6602], ["O", "8f", 0.2421, 0.4686, 0.21]], "relaxed_in": "r²SCAN", "starting_structure": "a calculated one from the Materials Project"}, "values": {"host_band_gap_eV": 5.71, "stable_charges": null, "transition_levels": [{"charges": "+3/+2", "above_valence_band_eV": null, "below_conduction_band_eV": null}, {"charges": "+2/+1", "above_valence_band_eV": null, "below_conduction_band_eV": null}, {"charges": "+1/0", "above_valence_band_eV": null, "below_conduction_band_eV": null}, {"charges": "0/-1", "above_valence_band_eV": 1.9, "below_conduction_band_eV": 3.81}], "formation_energy_with_fermi_level_at_valence_band_top_eV": {"+3": null, "+2": null, "+1": null, "0": 2.46, "-1": 4.36}, "formation_energy_with_fermi_level_in_mid_gap_eV": 1.5, "growth_for_these_energies": {"favours_the_defect": "most", "chemical_potentials_from_elements_at_0_K_eV": {"N": -1.03, "O": -3.99}, "in_equilibrium_with": ["N₂ gas at 1000 K and 1 bar", "solid Tb₃TaO₇ from the Materials Project", "solid TaN from the Materials Project"]}, "unpaired_electrons": {"+3": null, "+2": null, "+1": 0, "0": 1, "-1": 0}, "capture_of_a_carrier": {"charge_before": 0, "captures": "electron", "zero_phonon_line_eV": 3.81, "relaxation_energy_eV": 1.19, "mean_phonon_energy_meV": 52, "huang_rhys_factor": null, "classical_barrier_to_nonradiative_capture_eV": null, "emission_peak_if_radiative_eV": 2.62, "emission_width_at_300_K_eV": 0.67}}, "ground_state": {"method": "r²SCAN", "program": "our DFT code", "energy_above_hull_meV_per_atom": 0, "magnetic_order_without_4f_moments": "none"}, "notes_on_the_results": {"notes": ["Charges from +3 to −1 were calculated, in a supercell of 60 atoms whose images lie 9.9 Å apart. There, at one mean-value k-point, away from Γ, VASP relaxed 17 defect structures with PBEsol, and then, with r²SCAN, the best at each charge that the defect held. A relaxation stops, often at its first step in the second functional, once it is predicted to gain under 4 meV more in the first or 8 meV in the second, and that gain is counted. One that runs out of steps may have up to 50 meV left. The size correction (after Kumagai and Oba) uses a static permittivity of 13 to 30 by axis. Of two sites it is on the one that is lowest at a charge of −1, by 0.38 eV in PBEsol. Its other charges were started only there, and on another site its levels may differ.", "Aligned by the mean electrostatic potential, HSE06's valence-band top lies 0.71 eV below r²SCAN's, and its conduction-band bottom 0.35 eV above r²SCAN's, whose gap is 4.64 eV with the supercell's settings. These values leave out spin–orbit coupling, which narrows the ground state's gap by 0.04 eV. The 4f electrons of Tb are held in the core, so any band edge, level or trapping that they would bring is left out. Unless it is said below, a deep level stays put while those edges move, so its depth changes by that edge's shift.", "The formation energies and levels are from single points in our DFT code with r²SCAN, at the same k-point, on the structures that VASP relaxed: the perfect cell's and the defect's at charges of +3, +2, +1, 0 and −1. The elements' energies are our DFT code's too, as the chemical potentials are. The structures, the spins, the orbitals that decide which states count and the relaxation that follows a capture are VASP's. So are r²SCAN's own gap and band edges above, and the energy by which the perfect crystal traps a carrier, which therefore compares only roughly with the energies here. Our DFT code holds the 4f electrons of Tb in the core too, with an f projector that was set by agreement with VASP.", "At a charge of −1, it has 2 Ta at 1.93 to 2.16 Å and 2 Tb at 2.34 to 2.41 Å, where O had 2 Ta at 1.94 to 2.35 Å and 2 Tb at 2.35 to 2.46 Å. At a charge of 0, with one unpaired electron and 61% of the atoms' spin on one N, it has 2 Ta at 2.00 to 2.30 Å and 2 Tb at 2.44 to 2.52 Å, where O had 2 Ta at 1.94 to 2.35 Å and 2 Tb at 2.35 to 2.46 Å. At a charge of +2, with one unpaired electron and 64% of the atoms' spin on one N, it has 1 O at 1.40 Å, 1 Ta at 2.11 Å and 1 Tb at 2.42 Å, where O had 2 Ta at 1.94 to 2.35 Å and 2 Tb at 2.35 to 2.46 Å (of which 1 Tb is now 3.37 Å away and 1 Ta is now 3.10 Å away), and lies 1.2 Å off the site. At a charge of +3, it has 2 O at 1.47 Å and 1 Tb at 2.38 Å, where O had 2 Ta at 1.94 to 2.35 Å and 2 Tb at 2.35 to 2.46 Å (of which 1 Tb is now 3.45 Å away and 2 Ta are now 2.19 to 2.91 Å away), and lies 1.1 Å off the site, and one O atom has moved 1.1 Å towards the defect's site.", "At a charge of +1 it or the atoms near it can rearrange, but the best such structure that was found misses being stable by 0.27 eV where it comes nearest: it has 1 O at 1.52 Å, 2 Ta at 2.08 to 2.37 Å and 2 Tb at 2.42 to 2.47 Å, where O had 2 Ta at 1.94 to 2.35 Å and 2 Tb at 2.35 to 2.46 Å, and lies 0.3 Å off the site, and one O atom has moved 0.9 Å towards the defect's site.", "At a charge of 0 the defect can capture an electron from the conduction-band bottom, which frees 3.81 eV. The atoms then move, by 3.2 amu^½ Å in mass-weighted distance, and give 1.19 eV to phonons, so the emission peaks at 2.62 eV. Of that relaxation, 0.38 eV is the correction for the cell's size, mostly for the ions' polarisation beyond it. The motion and its forces are only those within the cell. By the forces that set off that motion, the phonons' mean energy is 52 meV. That makes the band 0.59 eV wide at half its height in the cold, and 0.67 eV at 300 K. The classical barrier to capture and the Huang–Rhys factor are too sensitive to the small forces that were left on the initial structure to be given. Any error in HSE06's gap passes into these energies. Stiff modes rule the phonons' mean energy, so a Huang–Rhys factor made from it would be a lower bound. The electron is taken from its band's edge, though by this method it first traps itself in this crystal, by 0.62 eV, which would lower the zero-phonon line by as much. In our tests in GaN, this method's emission peaks were 0.15 to 0.9 eV too low.", "The closed shell at a charge of +1 came out unstable beside a stable open one, from whose structure it wasn't started. So a lower form or spin of it may have been missed, and its energy and levels aren't settled.", "These numbers aren't settled, and are only for information. With the Fermi level at the valence-band top, the formation energy came out at 0.97 eV at a charge of +1.", "N₂ and O₂ are taken as no richer than at 1000 K and 1 bar, and all else is at 0 K. With the Fermi level near enough to the valence-band top, or less than 1.35 eV below the conduction-band bottom, its energy is below zero, so it would form until it had pushed the Fermi level back.", "Another form of this crystal is 4 meV per atom lower, so this one may be unstable to a distortion that this supercell can't hold.", "With two or more holes, this defect may have a lower structure than the search found, since the atoms around it can then bond or move in more ways than were tried. So the values that this is likeliest to change aren't given, and the others are for the structures that were found."]}, "run_times": {"this_property": ["Our DFT code, r²SCAN single point (12 atoms, 75 k-points): 6 s on 4 vCPUs (AMD EPYC).", "Our DFT code, HSE06 single point with band energies (12 atoms, 45 k-points, bands at 5 k-points): 50 s on 16 vCPUs (AMD EPYC).", "Our DFT code, r²SCAN single point with band energies (12 atoms, 128 k-points, bands at 4 k-points): 6 s on 4 vCPUs (AMD EPYC).", "Our DFT code, r²SCAN DFPT Γ-point phonons, permittivity and Born charges with their ground state (12 atoms, 75 k-points, 144-point k-mesh for the field's response in a reduced basis, 672-point k-mesh for the sum of the electric susceptibility): 3.7 min on 16 vCPUs (AMD EPYC).", "pydefect, finite-size charge corrections, 20 runs: 1 to 2 s each on 4 vCPUs, summing to 39 s.", "Our DFT code, r²SCAN single point, 6 runs (60 atoms, 1 k-point): from 5 s to 11 s (spin-polarised) on 16 vCPUs (Intel Xeon), summing to 46 s.", "Its runs, timed or not, include those on the perfect crystal, and any on an element, but not those behind its hull of competing phases."]}}